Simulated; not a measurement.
{"formula": "Ta14NbSn", "space_group": "Cmmm", "property": "relaxed structure and formation energy", "method": {"name": "r²SCAN", "program": "dft", "known_error": "On alloys and other crystals with few anions or none in our tests, it missed measured formation enthalpies by 0.05 eV per atom and volumes by 1.5% on average. Its competing phases and elements may have used any of our builds. Put on one zero, their energies agreed within 0.13 meV per atom in nine of ten, but about one magnetic run in fifty ended in another state."}, "notes": ["A learned potential took the relaxation's first steps, and DFT finished it. No distortion of lower symmetry was looked for, except any that an order of spins or orbitals brings, so the crystal may be unstable against one.", "The values with spin–orbit coupling rest on a further run, with no atom moved. All the others leave it out.", "The hull is built from a list of measured and predicted phases of these elements, in the same method. Most of those were relaxed by a learned potential and then loosely by DFT, which in a few left the potential's cell as it was.", "In our tests the cohesive energies of 22 transition metals missed by 0.4 eV per atom on average, and a compound carries its elements' errors in proportion.", "The states at the Fermi level are averaged over about 0.1 eV.", "A label such as Ta1 counts that element's sites, in the structure's order.", "The formation energy is relative to bcc Ta, bcc Nb and grey Sn.", "Our list of phases has no other structure of this formula, so none was compared.", "r²SCAN puts grey tin, the reference for Sn, about 0.1 eV per atom too far below white tin, the metal (against the real difference in Mehl et al., arXiv:2010.07168). So a metal's formation energy can be about 0.1 eV too high for each Sn atom, as our fit to measured intermetallics also finds, with a wide scatter. That changes its energy above the hull only where elemental Sn is a competing phase."], "structure": {"cell": {"a": 6.605, "b": 9.437, "c": 9.345}, "sites": [["Ta", "2a", 0, 0, 0], ["Ta", "2b", 0.5, 0, 0], ["Ta", "4e", 0.25, 0.25, 0], ["Ta", "4f", 0.25, 0.25, 0.5], ["Ta", "8n", 0, 0.2469, 0.2486], ["Ta", "8o", 0.2612, 0, 0.2451], ["Nb", "2c", 0.5, 0, 0.5], ["Sn", "2d", 0, 0, 0.5]], "relaxed_in": "r²SCAN", "before_relaxation": {"source": "a calculated one from the Alexandria database", "space_group": "Cmmm", "cell": {"a": 6.634, "b": 9.464, "c": 9.406}, "sites": [["Ta", "2a", 0, 0, 0], ["Ta", "2b", 0.5, 0, 0], ["Ta", "4e", 0.25, 0.25, 0], ["Ta", "4f", 0.25, 0.25, 0.5], ["Ta", "8n", 0, 0.2472, 0.2486], ["Ta", "8o", 0.2601, 0, 0.245], ["Nb", "2c", 0.5, 0, 0.5], ["Sn", "2d", 0, 0, 0.5]]}}, "values": {"formation_energy_eV_per_atom": -0.016, "energy_above_hull_meV_per_atom": 44, "cohesive_energy_eV_per_atom": 7.58, "band_gap_eV": 0.0, "states_at_fermi_level_per_eV_per_atom": 1.12, "unenhanced_sommerfeld_coefficient_mJ_per_K2_per_mol_of_atoms": 2.63, "density_g_per_cm3": 15.65, "volume_Å3_per_atom": 18.2, "magnetic_order": "none", "formation_energy_with_spin_orbit_eV_per_atom": -0.019, "band_gap_with_spin_orbit_eV": 0.0, "states_at_fermi_level_with_spin_orbit_per_eV_per_atom": 1.14, "dimensions_of_bonding": 3, "is_polar": false, "nearest_neighbours_Å": {"Ta–Ta": 2.78, "Ta–Nb": 2.86, "Ta–Sn": 2.88}, "neighbours": {"Ta1, Ta2 and Ta3": "14 Ta (8 at 2.78 to 2.88 and 6 at 3.29 to 3.33 Å)", "Ta4": "10 Ta (4 at 2.87, 2 at 3.30 and 4 at 3.35 Å), 2 Sn at 2.88 Å and 2 Nb at 2.88 Å", "Ta5": "12 Ta (8 at 2.85 to 2.90 and 4 at 3.29 to 3.33 Å), 1 Sn at 3.31 Å and 1 Nb at 3.35 Å", "Ta6": "12 Ta at 2.78 to 3.45 Å, 1 Nb at 2.86 Å and 1 Sn at 2.94 Å", "Nb": "12 Ta (4 at 2.86, 4 at 2.88 and 4 at 3.35 Å) and 2 Sn at 3.30 Å", "Sn": "12 Ta (4 at 2.88, 4 at 2.94 and 4 at 3.31 Å) and 2 Nb at 3.30 Å"}, "lowest_mixture_of_other_formulas": [{"formula": "Ta15Sn", "space_group": "Fm-3", "share_of_atoms": 0.75, "formation_energy_eV_per_atom": -0.055, "structure_is_from": "our own calculations"}, {"formula": "Ta", "space_group": "P-42_1m", "share_of_atoms": 0.167, "formation_energy_eV_per_atom": -0.01, "lies_below_the_elements_reference": true, "structure_is_from": "the Materials Project"}, {"formula": "TaNb12Sn3", "space_group": "Pmmm", "share_of_atoms": 0.083, "formation_energy_eV_per_atom": -0.199, "structure_is_from": "Alexandria"}], "energy_above_that_mixture_meV_per_atom": 44}, "notes_on_the_results": {"notes": ["The relaxed crystal is itself among the listed phases, one from Alexandria.", "No lower state came from starting with parallel or opposed spins."]}, "run_times": {"relaxation_and_ground_state": ["The learned potential PET-MAD, first guess at the structure, which DFT may not use (16 atoms): 14 s on 4 vCPUs (AMD EPYC).", "r²SCAN single point, 2 runs (16 atoms): 26 s (108 k-points, light settings) and 33 s (32 k-points, spin-polarised) on 4 vCPUs (Intel Xeon).", "r²SCAN single point, 22 runs (16 atoms): from 7 s to 54 s (both of those: 108 k-points, spin-polarised, light settings) on 16 vCPUs, summing to 5.0 min.", "r²SCAN relaxation, 2 runs (16 atoms): 9 s (144 k-points, 5 steps) and 85 s (768 k-points, 4 steps) on 16 vCPUs.", "r²SCAN single point with band energies (16 atoms, 144 k-points, bands at 140 k-points): 15 s on 16 vCPUs (AMD EPYC).", "r²SCAN single point with density of states (16 atoms, 75 k-points, 600-point k-mesh for the density of states): 18 s on 16 vCPUs (Intel Xeon).", "r²SCAN+SOC single point with density of states (16 atoms, 75 k-points, 600-point k-mesh for the density of states): 85 s on 16 vCPUs (Intel Xeon).", "Together these used 2.4 vCPU-hours."]}}